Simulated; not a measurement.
{"formula": "MnCo4Ni4", "space_group": "I4/mmm", "property": "relaxed structure and formation energy", "method": {"name": "r²SCAN", "program": "dft", "known_error": "On magnetic metals in our tests, it missed measured formation enthalpies by 0.08 eV per atom and volumes by 2% on average. Its competing phases and elements may have used any of our builds. Put on one zero, their energies agreed within 0.13 meV per atom in nine of ten, but about one magnetic run in fifty ended in another state."}, "notes": ["A learned potential took the relaxation's first steps, and DFT finished it. No distortion of lower symmetry was looked for, except any that an order of spins or orbitals brings, so the crystal may be unstable against one.", "The hull is built from a list of measured and predicted phases of these elements, in the same method. Most of those were relaxed by a learned potential and then loosely by DFT, which in a few left the potential's cell as it was.", "In our tests the cohesive energies of 22 transition metals missed by 0.4 eV per atom on average, and a compound carries its elements' errors in proportion.", "The states at the Fermi level are averaged over about 0.1 eV.", "Our list of phases has no other structure of this formula, so none was compared.", "r²SCAN puts the magnetic metals Cr, Fe and Co too low in energy beside many of their compounds, so one that has been made can seem unstable, most of all where that element is among its competing phases. In our tests, the formation energies of CoSb, Co₂P, Zr₂Co, HfCo₂, FeGe, FeSi and Cr₃Si lay about 0.1 to 0.2 eV per atom above measured ones, but those of Pt's alloys with Cr or Fe (CrPt₃, FePt, FePt₃ and Fe₃Pt) lay about as far below.", "r²SCAN can give a metal moments that are too large, or that the real one lacks, and can choose the wrong order."], "structure": {"cell": {"a": 7.497, "c": 3.507}, "sites": [["Mn", "2a", 0, 0, 0], ["Co", "8i", 0.3412, 0, 0], ["Ni", "8h", 0.3301, 0.3301, 0]], "relaxed_in": "r²SCAN", "before_relaxation": {"source": "a calculated one from the Alexandria database", "space_group": "I4/mmm", "cell": {"a": 7.533, "c": 3.533}, "sites": [["Mn", "2a", 0, 0, 0], ["Co", "8i", 0.3404, 0, 0], ["Ni", "8h", 0.3306, 0.3306, 0]]}}, "values": {"formation_energy_eV_per_atom": -0.023, "energy_above_hull_meV_per_atom": 77, "cohesive_energy_eV_per_atom": 4.55, "band_gap_eV": 0.0, "states_at_fermi_level_per_eV_per_atom": 0.82, "unenhanced_sommerfeld_coefficient_mJ_per_K2_per_mol_of_atoms": 1.93, "density_g_per_cm3": 8.85, "volume_Å3_per_atom": 10.95, "magnetic_order": "ferromagnetic", "kind_of_order_is_decided_in_this_method": true, "net_moment_μB_per_formula_unit": 13.64, "dimensions_of_bonding": 3, "is_polar": false, "nearest_neighbours_Å": {"Co–Co": 2.38, "Ni–Ni": 2.44, "Mn–Ni": 2.51}, "neighbours": {"Mn": "8 Ni at 2.51 Å and 4 Co at 2.56 Å [cuboctahedron]", "Co": "5 Co (1 at 2.38 and 4 at 2.43 Å), 6 Ni (2 at 2.48 and 4 at 2.52 Å) and 1 Mn at 2.56 Å [cuboctahedron]", "Ni": "4 Ni (2 at 2.44 and 2 at 2.55 Å), 6 Co (2 at 2.48 and 4 at 2.52 Å) and 2 Mn at 2.51 Å [cuboctahedron]"}, "shortest_distances_of_other_pairs_Å": {"Mn–Mn": 3.51}, "lowest_mixture_of_other_formulas": [{"formula": "Co3Ni", "space_group": "P6_3/mmc", "share_of_atoms": 0.444, "formation_energy_eV_per_atom": -0.021, "structure_is_from": "the Materials Project"}, {"formula": "MnNi3", "space_group": "Pm-3m", "share_of_atoms": 0.444, "formation_energy_eV_per_atom": -0.203, "structure_is_from": "the Materials Project"}, {"formula": "Co", "share_of_atoms": 0.111}], "energy_above_that_mixture_meV_per_atom": 77}, "notes_on_the_results": {"notes": ["The formation energy is relative to antiferromagnetic δ-Mn (lower in r²SCAN than its usual form), ferromagnetic fcc Co (lower in r²SCAN than its usual form) and ferromagnetic fcc Ni."]}, "run_times": {"relaxation_and_ground_state": ["The learned potential PET-OMat, first guess at the structure, which DFT may not use (9 atoms): 8 s on 4 vCPUs (Intel Xeon).", "r²SCAN single point, 10 runs (spin-polarised): from 10 s (9 atoms, 81 k-points) to 47 s (9 atoms, 1,029 k-points) on 4 vCPUs (Intel Xeon), summing to 4.3 min.", "r²SCAN single point, 6 runs (spin-polarised, light settings): from 8 s to 52 s (both of those: 18 atoms, 160 k-points) on 16 vCPUs (Intel Xeon), summing to 2.4 min.", "r²SCAN relaxation, 6 runs (spin-polarised): from 13 s (9 atoms, 375 k-points, 6 steps) to 4.7 min (36 atoms, 96 k-points, 7 steps) on 16 vCPUs (Intel Xeon), summing to 6.4 min.", "r²SCAN single point with band energies (9 atoms, 1,029 k-points, bands at 229 k-points, spin-polarised): 31 s on 16 vCPUs (Intel Xeon).", "Together these used 2.8 vCPU-hours."]}}